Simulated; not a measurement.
{"formula": "La2ScIr4As3", "space_group": "P-4m2", "property": "optical response and colour of a metal", "method": {"name": "r²SCAN", "program": "dft", "known_error": "In our tests on 21 metals, its reflectance near 633 nm missed the measured one by 4 percentage points in the median, but by 19 to 28 in copper, TiN and AuAl₂, and in an earlier test by 38 in VN."}, "notes": ["The spectrum is that of independent particles, without local fields or spin–orbit coupling. The free electrons' damping isn't calculated, but taken as 0.1 eV. The transitions between bands are smeared by 0.1 eV, and their lifetimes, which would smooth peaks and dips, are left out.", "A reflectance is a flat surface's at normal incidence, and the colour is that of its mirror reflection in daylight. They and ε are means over polarisations. The film is free-standing and has that mean ε, and the sunlight is AM1.5G. The sphere is far smaller than the wavelength, and a value for a range is a mean over photon energy. The dip is the lowest clear local minimum from 390 to 750 nm, and its place is only rough.", "r²SCAN misplaces the f levels of La, so the transitions from or to them are unreliable.", "The lowest plasmon is taken as the first energy at which ε₁ rises through zero with an ε₂ under 2, or under 5 if that zero is sharp. The strongest peak of energy loss can lie far higher. Over 8 eV ε₁ often grazes zero, so the plasmon can be many eV wide, and another zero could have counted. Its energy hasn't been tested against measurement."], "structure": {"cell": {"a": 4.15, "c": 11.075}, "sites": [["La", "2g", 0, 0.5, 0.2625], ["Sc", "1a", 0, 0, 0], ["Ir", "1c", 0.5, 0.5, 0.5], ["Ir", "1d", 0, 0, 0.5], ["Ir", "2g", 0, 0.5, 0.8517], ["As", "1b", 0.5, 0.5, 0], ["As", "2g", 0, 0.5, 0.6297]], "relaxed_in": "r²SCAN", "starting_structure": "a calculated one from the Alexandria database"}, "values": {"unscreened_plasma_energy_of_free_electrons_eV": 2.23, "least_unscreened_plasma_energy_over_polarisations_eV": 1.98, "polarisation_of_plasmon_and_onset": "across c", "lowest_plasmon_eV": 15.1, "interband_onset_eV": null, "reflectance_percent": {"450 nm": 48, "550 nm": 42, "633 nm": 46, "650 nm": 46}, "permittivity_at_633_nm": {"ε1": 10, "ε2": 16}, "dip_in_reflectance": {"wavelength_nm": 550, "reflectance_percent": 42}, "interband_ε2": {"0.5 eV": 28, "0.75 eV": 27, "1 eV": 24, "1.25 eV": 18, "1.5 eV": 13, "2 eV": 16, "3 eV": 18, "5 eV": 11}, "colour_CIELAB": {"L*": 72, "a*": 4, "b*": -5, "C*": 6}, "sunlight_absorbed_by_an_opaque_piece_percent": 54, "daylight_through_a_10_nm_film_percent": 29, "width_of_hyperbolic_range_eV": 0.0, "absorption_of_a_small_sphere_in_water_um2_per_um3": {"400 to 700 nm": 9.4, "700 to 1350 nm": 4.6}, "mean_interband_ε2_from_800_to_2500_nm": 22}, "ground_state": {"method": "r²SCAN", "program": "dft", "energy_above_hull_meV_per_atom": 134, "magnetic_order": "none"}, "notes_on_the_results": {"notes": ["The free electrons' plasma energy is 2.23 eV (2.4 across c and 2.0 along c). The plasmon is given for light polarised across c, where the crystal conducts best. That polarisation's ε₁ first rises through zero at 0.54 eV, but with an ε₂ of 25 that is too damped to count as a plasmon. The lowest zero that is sharp, or has little loss, is the plasmon at 15.10 eV.", "Up to 8 eV, the mean ε₂ of the transitions between bands has local peaks of 17 at 1.9 eV and 19 at 2.8 eV. For light polarised across c, the ε₂ of the transitions between bands is already over 1 at 0.3 eV, the lowest energy that is looked at, so no onset is given. A clear window, in which it stays under 1 just above the plasmon, is looked for only where the plasmon lies under 5 eV.", "At 633 nm, depending on the polarisation, it reflects 44% across c and 49% along c, a contrast of 5 points.", "The absorption of a small sphere of it in water has no strong, clear peak between 0.5 and 5 eV, but rises to 40 μm² per μm³ by 5 eV. The sphere's plasmon needs ε₁ near −3.5 and a small ε₂.", "From 6.16 eV to 6.83 eV, ε₁ is negative for one polarisation and positive for another, and that is the widest of several such stretches. But to count as hyperbolic it has to be larger in size than ε₂ in both, and no such range is 0.05 eV wide. Within that stretch it comes nearest at 6.40 eV, where ε is 0.42 + 8.1i across c and −1.2 + 8.6i along c."]}, "run_times": {"this_property": ["r²SCAN single point with independent-particle optics (10 atoms, 324 k-points, 162-point k-mesh for the optics, 179 bands, k·p interpolation between the k-points): 2.0 min on 4 vCPUs (AMD EPYC)."]}}